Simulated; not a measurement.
{"formula": "SrZn11", "space_group": "I4_1/amd", "property": "surface energy and work function", "of": {"face": "(1 1 0)", "termination": "half a plane of SrZn, with 2 Zn at 0.63 Å beneath it as cut"}, "method": {"name": "r²SCAN on a slab", "program": "dft", "known_error": "In our r²SCAN tests, work functions were 0.2 eV too low on average and up to 0.7 (37 faces of 16 crystals), and five elements' mean surface energies within 21% of measurement; compounds' are untested."}, "notes": ["The surface stress is rough: in our test on one face of a metal, it went from 0.8 to 1.9 N/m with the mesh and the thickness.", "The cut leaves half of one plane on each side, and a face that ends in a whole plane can have very different values.", "The cut breaks 43.2 Zn–Zn (2.61 to 2.91 Å) and 19.6 Sr–Zn (3.29 to 3.68 Å) bonds per nm², for the two new faces together.", "The slab is bare and stoichiometric. A learned potential (PET-OMat) chose its cut and starting positions, from which r²SCAN relaxed it. A reconstruction may have been missed, and no other thickness was tried."], "structure": {"origin_choice": 2, "cell": {"a": 10.594, "c": 6.801}, "sites": [["Sr", "4a", 0, 0.75, 0.125], ["Zn", "4b", 0, 0.25, 0.375], ["Zn", "8d", 0, 0, 0.5], ["Zn", "32i", 0.1231, 0.0431, 0.1817]], "relaxed_in": "r²SCAN", "starting_structure": "a measured one from the Crystallography Open Database", "slab": {"atoms": 96, "thickness_A": 15.0, "surface_cell": {"a": 6.8, "b": 14.98, "gamma": 90.0}}}, "values": {"surface_energy_J_per_m2": 1.07, "work_function_eV": 3.67, "tensile_surface_stress_averaged_over_directions_N_per_m": 1.1, "outer_atoms_move_out_from_slab_middle_A": {"Sr": -0.02, "Zn": -0.28}}, "ground_state": {"method": "r²SCAN", "program": "dft", "energy_above_hull_meV_per_atom": 16, "magnetic_order": "none"}, "notes_on_the_results": {"notes": ["Another cut of this face gives 1.09 J/m², as the mean of its two sides."]}, "run_times": {"this_property": ["The learned potential PET-OMat, first guess at the structure, which DFT may not use (24 atoms): 10 s on 4 vCPUs (Intel Xeon).", "The learned potential PET-OMat, screening and relaxations of candidate slabs, 4 runs: from 1.9 min (at most 112 atoms, 1 face) to 4.5 min (at most 112 atoms, 9 faces) on 16 vCPUs (AMD EPYC), summing to 12 min.", "r²SCAN relaxation in a fixed cell, 7 runs (cell with vacuum): from 63 s (48 atoms, 30 k-points, 4 steps) to 9.4 min (120 atoms, 12 k-points, 7 steps) on 16 vCPUs (AMD EPYC), summing to 25 min.", "r²SCAN single point, 12 runs: from 58 s (24 atoms, 588 k-points) to 5.9 min (120 atoms, 24 k-points, cell with vacuum) on 16 vCPUs (AMD EPYC), summing to 34 min.", "Together these used 19 vCPU-hours.", "These runs were for 7 cuts of its faces together."]}}